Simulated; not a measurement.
{"material": "Zr₅Si₃ on InGaP₂(001)", "family": "semiconductors under one contact", "design": {"semiconductor": "InGaP2", "face": "(001)", "contact": "Zr5Si3"}, "name": "Zr₅Si₃ on InGaP₂(001)", "semiconductor": "InGaP2", "semiconductor_face": "(001)", "contact": "Zr5Si3", "contact_structure": "Mn₅Si₃ type", "contact_space_group": "P6_3/mcm", "spin": "none, so any magnetic order is left out", "terminating_element": null, "segregated_element": null, "method": "Periodic cells of alternating semiconductor and contact, each with two interfaces and its own orientation of the contact, which takes the strain. The learned potential PET-MAD chose each cell's endings and arrangement. Our DFT code then relaxed all but the semiconductor's middle in r²SCAN (PAW, 480 eV). A barrier joins r²SCAN's Fermi level to the bulk's HSE06 band edges through the electrostatic potential in that middle, with spin–orbit coupling in the valence edge. It and the interface energy are means of the cell's two interfaces. The interface energy is against the bulk semiconductor and the strained contact, whose strain energy is the learned potential's, at the chemical potentials given, which are in the middle of any range that is left free, and against the pure element for any added atoms. That with no reservoir has each cell at the potentials that favour it least, of those that the two crystals allow with the difference between the two mixed elements held as given. A relaxation has settled once its forces are under 0.12 eV/Å and the next step promises under 0.03 eV, or once they are under 0.35 eV/Å and two steps have gained under 0.03 eV.", "check_against_measurements": {"summary": "The calculated electron barriers were compared with 84 published values, for cleanly laid metals and a few silicides on 16 semiconductors, and their difference between two semiconductors under one contact was 0.42 eV off (root mean square), or 0.38 eV without two partly finished cases. Diamond, SiC, GaN and ZnO were then set aside, as their barriers had been 0.6 to 1.2 eV off in separate checks of changing the contact, and on the other eleven it was 0.30 eV off, against 0.58 eV for predicting none, with barriers that were 0.16 eV too low on average, and nearly 0.4 eV on ZnS, ZnTe and CdTe. The difference between two contacts on one III–V crystal was worse than predicting none, and so was that between two nitrides or other such compounds on Si or Ge. On Ge, counting a later comparison, six of the seven contacts that were calculated under 0.35 eV measure 0.49 to 0.60. The ordered alloys, InAs, GaSb, AlSb, AlP, BP, BAs, BeTe, CdSe, the polar faces of CdS, compound contacts on any of these but Si and Ge, hole barriers, interface energies and the effect of changing the face are unchecked.", "properties": {"electron barrier": {"bar": "missed, with an error in a change of 0.42 eV, against a bar of 0.40 and 1.50 for predicting no change, once two partly finished cases are counted", "least_change_taken_as_resolved": "0.45 eV"}}, "failed": {"a barrier's change between two contacts on one III–V crystal": "an error in a change of 0.22 eV, against a bar of 0.40 and 0.17 for predicting no change", "a barrier's change between two nitrides or other such compounds on Si or Ge": "an error in a change of 0.36 eV, against a bar of 0.40 and 0.26 for predicting no change"}}, "notes": ["every interface is clean and at 0 K; the search lets the outer 3 to 4 Å of each crystal mix, which for a reactive metal can take up most or all of the contact, as that may be only 11 Å thick", "the search is short and can miss the lowest arrangement, and the barriers have no image lowering or band bending", "the k-mesh is shifted to leave out the zone's centre, so states at a band's very edge aren't sampled; a negative barrier means that the Fermi level lies in the band, and its size is rough", "VASP supplied the band edges' small steps from the k-mesh to the true extrema, and the spin–orbit shift", "the two mixed elements' chemical potentials differ as the energies of formation of InP and GaP do, or as nearly as the contact allows", "InGaP₂ is an ordered crystal, which stands for the alloy with equal parts"], "caution": "Some of these results are doubtful; see the notes after them.", "electron_barrier_eV": 0.79, "hole_barrier_eV": 0.94, "hse06_band_gap_eV": 1.73, "interface_energy_J_per_m2": -0.47, "interface_energy_with_no_reservoir_J_per_m2": 0.48, "values_are": "means over the cells", "cells_without_a_result": 0, "barrier_standard_error_eV": 0.18, "barrier_standard_error_is": "from the difference between a cell's two interfaces", "chemical_potentials_against_the_elements_eV": {"In": -0.35, "Ga": -0.64, "P": -0.35, "Zr": -0.7, "Si": -1.17}, "cells": [{"contact_face": "(10-10)", "contact_strains_percent": [6.2, 1.6], "area_angstrom2": 96.1, "formula": "Ga24In24P56Si16Zr39", "electron_barrier_eV": 0.79, "hole_barrier_eV": 0.94, "interface_energy_J_per_m2": -0.47, "rough_electron_barriers_at_the_semiconductors_upper_and_lower_faces_from_the_field_in_its_middle_eV": [0.61, 0.97], "depth_of_the_deepest_atom_whose_bonding_differs_from_the_bulks_angstrom": 4.1, "k_mesh": [6, 2, 1], "largest_force_eV_per_angstrom": 0.07, "relaxation_settled": true, "thickest_mixed_layer_angstrom": 4.6, "contact_atoms": 55, "contact_atoms_over_3.6_angstrom_from_the_semiconductors": 20, "structure_from_the_learned_potential": {"lattice_angstrom": [[4.002, 4.002, 0.0], [-12.006, 12.006, 0.0], [3.049, -5.275, 35.984]], "species": ["Zr", "Zr", "Zr", "Si", "Si", "Si", "Si", "Zr", "P", "Zr", "Zr", "Zr", "Zr", "Zr", "Zr", "Zr", "P", "Zr", "P", "P", "P", "P", "P", "P", "In", "In", "In", "In", "In", "In", "P", "P", "P", "P", "P", "P", "Ga", "Ga", "Ga", "Ga", "Ga", "Ga", "P", "P", "P", "P", "P", "P", "In", "In", "In", "In", "In", "In", "P", "P", "P", "P", "P", "P", "Ga", "Ga", "Ga", "Ga", "Ga", "Ga", "P", "P", "P", "P", "P", "P", "In", "In", "In", "In", "In", "In", "P", "P", "P", "P", "P", "P", "Ga", "Ga", "Ga", "Ga", "Ga", "Ga", "P", "P", "P", "P", "P", "P", "In", "In", "In", "In", "In", "In", "P", "P", "P", "P", "P", "P", "Zr", "Ga", "Ga", "Ga", "Ga", "Ga", "P", "Zr", "P", "P", "Zr", "Zr", "Zr", "P", "Ga", "Zr", "Zr", "P", "Zr", "Zr", "P", "Si", "Si", "Si", "Si", "Zr", "Zr", "Zr", "Zr", "Zr", "Zr", "Zr", "Zr", "Zr", "Zr", "Si", "Si", "Si", "Si", "Si", "Si", "Si", "Si", "Zr", "Zr", "Zr", "Zr", "Zr", "Zr", "Zr", "Zr"], "cartesian_positions_angstrom": [[-8.474, 9.558, -15.159], [-9.416, 14.415, -15.066], [-3.519, 8.507, -15.102], [-7.164, 12.313, -15.08], [-10.594, 11.61, -14.993], [-4.788, 5.764, -14.967], [-1.478, 6.468, -14.915], [-2.708, 3.59, -14.872], [-0.061, 3.01, -14.639], [-5.604, 10.784, -13.359], [-0.105, 0.878, -13.05], [-0.235, 4.984, -12.986], [-6.204, 7.324, -13.031], [-6.662, 13.888, -12.742], [-8.729, 11.928, -12.782], [-3.241, 6.218, -12.69], [-7.992, 9.189, -12.681], [-1.235, 8.174, -12.632], [-9.178, 14.518, -12.592], [-3.869, 8.955, -12.564], [-2.595, 3.638, -12.119], [1.679, 3.975, -11.372], [-6.665, 11.746, -11.17], [-10.682, 11.968, -11.05], [-5.862, 6.177, -10.1], [-5.96, 9.38, -10.068], [-1.991, 2.161, -9.946], [-1.868, 6.561, -9.966], [-6.018, 13.799, -9.679], [-10.03, 13.997, -9.633], [-3.924, 9.95, -8.497], [-3.896, 6.047, -8.423], [0.022, 6.085, -8.354], [-7.916, 9.915, -8.348], [-0.102, 2.076, -8.245], [-8.017, 13.973, -8.165], [-7.984, 7.908, -7.077], [-8.001, 11.908, -6.98], [-3.967, 4.091, -7.047], [-3.946, 8.025, -7.083], [-0.05, 0.025, -6.963], [-0.041, 4.094, -7.0], [-5.975, 11.981, -5.722], [-10.026, 11.998, -5.708], [-1.967, 8.016, -5.731], [-5.97, 7.992, -5.75], [1.955, 4.012, -5.698], [-2.01, 4.023, -5.698], [-6.003, 10.005, -4.164], [-10.005, 10.005, -4.164], [-2.001, 6.003, -4.164], [-6.003, 6.003, -4.164], [-10.005, 14.007, -4.164], [-2.001, 2.001, -4.164], [-4.002, 10.005, -2.616], [-8.004, 10.005, -2.616], [0.0, 6.003, -2.616], [-4.002, 6.003, -2.616], [-8.004, 14.007, -2.616], [0.0, 2.001, -2.616], [-8.004, 8.004, -1.308], [-8.004, 12.006, -1.308], [-4.002, 4.002, -1.308], [-4.002, 8.004, -1.308], [0.0, 0.0, -1.308], [0.0, 4.002, -1.308], [-6.003, 12.006, 0.0], [-10.005, 12.006, 0.0], [-2.001, 8.004, 0.0], [-6.003, 8.004, 0.0], [2.001, 4.002, 0.0], [-2.001, 4.002, 0.0], [-6.003, 10.005, 1.549], [-10.005, 10.005, 1.549], [-2.001, 6.003, 1.549], [-6.003, 6.003, 1.549], [-10.005, 14.007, 1.549], [-2.001, 2.001, 1.549], [-4.002, 10.005, 3.098], [-8.004, 10.005, 3.098], [0.0, 6.003, 3.098], [-4.002, 6.003, 3.098], [-8.004, 14.007, 3.098], [0.0, 2.001, 3.098], [-8.004, 8.004, 4.406], [-8.004, 12.006, 4.406], [-4.002, 4.002, 4.406], [-4.002, 8.004, 4.406], [0.0, 0.0, 4.406], [0.0, 4.002, 4.406], [-6.026, 12.075, 5.765], [-9.999, 12.05, 5.843], [-1.999, 7.902, 5.593], [-6.009, 8.077, 5.708], [2.009, 3.929, 5.723], [-1.989, 3.868, 5.708], [-6.013, 5.931, 6.988], [-2.017, 5.94, 7.111], [2.026, 5.808, 7.367], [-6.06, 10.096, 7.337], [-9.971, 10.039, 7.438], [-9.874, 14.079, 7.485], [-3.898, 9.789, 8.633], [-4.071, 5.729, 8.616], [-7.998, 9.917, 9.046], [-7.898, 14.302, 9.146], [-0.532, 6.02, 9.195], [0.336, 2.775, 9.297], [-2.171, 3.533, 9.627], [-7.223, 7.799, 9.713], [-4.608, 7.772, 9.738], [0.101, 0.507, 9.853], [-1.232, 8.192, 10.038], [1.786, 4.56, 11.108], [-9.849, 12.342, 11.499], [-8.846, 9.815, 11.693], [-3.744, 6.749, 11.734], [-3.985, 11.074, 11.823], [-0.902, 5.956, 11.834], [-8.121, 14.639, 12.056], [0.285, 2.393, 12.074], [-2.316, 3.069, 12.075], [-6.825, 11.73, 12.166], [-5.756, 8.636, 12.386], [-2.169, 9.138, 12.489], [-0.055, 0.596, 13.912], [1.436, 5.279, 14.023], [-9.476, 12.166, 14.127], [-4.001, 8.829, 14.203], [-6.592, 13.412, 14.157], [-7.412, 10.099, 14.197], [-1.243, 4.158, 14.093], [-0.638, 7.528, 14.156], [-3.408, 6.238, 14.201], [-4.507, 11.408, 14.288], [0.269, 2.477, 15.791], [-5.812, 8.524, 15.925], [-8.263, 14.924, 15.871], [-2.165, 9.049, 15.932], [-7.006, 11.769, 16.473], [-0.949, 5.769, 16.38], [-9.034, 9.79, 16.531], [-2.919, 3.73, 16.353], [-9.803, 12.588, 16.859], [-3.782, 6.557, 16.857], [1.827, 4.915, 16.794], [-4.18, 11.005, 16.954], [-0.79, 3.566, 18.228], [-6.807, 9.614, 18.325], [-7.222, 13.919, 18.398], [-1.069, 7.917, 18.239], [1.983, 2.759, 18.707], [-3.942, 8.758, 18.675], [-0.005, 0.74, 18.699], [-5.946, 6.766, 18.719], [-8.779, 11.537, 19.389], [-2.654, 5.479, 19.195], [0.761, 6.005, 19.228], [-5.267, 11.984, 19.392]]}, "structure_relaxed_in_r2scan": {"lattice_angstrom": [[4.002, 4.002, 0.0], [-12.006, 12.006, 0.0], [3.081, -5.307, 35.916]], "species": ["Zr", "Zr", "Zr", "Si", "Si", "Si", "Si", "Zr", "P", "Zr", "Zr", "Zr", "Zr", "Zr", "Zr", "Zr", "P", "Zr", "P", "P", "P", "P", "P", "P", "In", "In", "In", "In", "In", "In", "P", "P", "P", "P", "P", "P", "Ga", "Ga", "Ga", "Ga", "Ga", "Ga", "P", "P", "P", "P", "P", "P", "In", "In", "In", "In", "In", "In", "P", "P", "P", "P", "P", "P", "Ga", "Ga", "Ga", "Ga", "Ga", "Ga", "P", "P", "P", "P", "P", "P", "In", "In", "In", "In", "In", "In", "P", "P", "P", "P", "P", "P", "Ga", "Ga", "Ga", "Ga", "Ga", "Ga", "P", "P", "P", "P", "P", "P", "In", "In", "In", "In", "In", "In", "P", "P", "P", "P", "P", "P", "Zr", "Ga", "Ga", "Ga", "Ga", "Ga", "P", "Zr", "P", "P", "Zr", "Zr", "Zr", "P", "Ga", "Zr", "Zr", "P", "Zr", "Zr", "P", "Si", "Si", "Si", "Si", "Zr", "Zr", "Zr", "Zr", "Zr", "Zr", "Zr", "Zr", "Zr", "Zr", "Si", "Si", "Si", "Si", "Si", "Si", "Si", "Si", "Zr", "Zr", "Zr", "Zr", "Zr", "Zr", "Zr", "Zr"], "cartesian_positions_angstrom": [[-8.49, 9.6, -15.086], [-9.436, 14.44, -15.022], [-3.546, 8.497, -15.113], [-7.214, 12.339, -15.045], [-10.67, 11.675, -14.943], [-4.806, 5.759, -14.971], [-1.526, 6.485, -14.919], [-2.72, 3.601, -14.861], [-0.068, 3.039, -14.619], [-5.638, 10.742, -13.346], [-0.288, 0.97, -12.997], [-0.22, 5.059, -12.985], [-6.235, 7.34, -12.901], [-6.71, 13.922, -12.713], [-8.779, 11.96, -12.731], [-3.244, 6.172, -12.667], [-8.03, 9.162, -12.646], [-1.283, 8.151, -12.601], [-9.268, 14.547, -12.555], [-3.903, 8.904, -12.605], [-2.642, 3.496, -12.175], [1.553, 3.92, -11.327], [-6.703, 11.754, -11.169], [-10.789, 11.999, -11.042], [-5.795, 6.045, -10.082], [-5.924, 9.288, -10.107], [-1.937, 2.162, -9.972], [-1.849, 6.631, -9.97], [-5.99, 13.813, -9.693], [-10.031, 13.975, -9.592], [-3.918, 9.942, -8.509], [-3.857, 6.064, -8.39], [0.054, 6.082, -8.371], [-7.877, 9.904, -8.378], [-0.098, 2.063, -8.209], [-7.995, 13.967, -8.169], [-7.983, 7.898, -7.097], [-7.984, 11.888, -6.992], [-3.951, 4.087, -7.055], [-3.945, 8.035, -7.07], [-0.04, 0.011, -6.944], [-0.032, 4.109, -7.005], [-5.97, 11.982, -5.723], [-10.007, 11.994, -5.708], [-1.957, 8.018, -5.725], [-5.978, 7.993, -5.744], [1.96, 4.009, -5.692], [-1.999, 4.025, -5.693], [-6.003, 10.005, -4.164], [-10.005, 10.005, -4.164], [-2.001, 6.003, -4.164], [-6.003, 6.003, -4.164], [-10.005, 14.007, -4.164], [-2.001, 2.001, -4.164], [-4.002, 10.005, -2.616], [-8.004, 10.005, -2.616], [0.0, 6.003, -2.616], [-4.002, 6.003, -2.616], [-8.004, 14.007, -2.616], [0.0, 2.001, -2.616], [-8.004, 8.004, -1.308], [-8.004, 12.006, -1.308], [-4.002, 4.002, -1.308], [-4.002, 8.004, -1.308], [0.0, 0.0, -1.308], [0.0, 4.002, -1.308], [-6.003, 12.006, 0.0], [-10.005, 12.006, 0.0], [-2.001, 8.004, 0.0], [-6.003, 8.004, 0.0], [2.001, 4.002, 0.0], [-2.001, 4.002, 0.0], [-6.003, 10.005, 1.549], [-10.005, 10.005, 1.549], [-2.001, 6.003, 1.549], [-6.003, 6.003, 1.549], [-10.005, 14.007, 1.549], [-2.001, 2.001, 1.549], [-4.002, 10.005, 3.098], [-8.004, 10.005, 3.098], [0.0, 6.003, 3.098], [-4.002, 6.003, 3.098], [-8.004, 14.007, 3.098], [0.0, 2.001, 3.098], [-8.004, 8.004, 4.406], [-8.004, 12.006, 4.406], [-4.002, 4.002, 4.406], [-4.002, 8.004, 4.406], [0.0, 0.0, 4.406], [0.0, 4.002, 4.406], [-6.022, 12.074, 5.763], [-9.993, 12.057, 5.834], [-1.996, 7.882, 5.594], [-6.006, 8.07, 5.712], [2.005, 3.918, 5.72], [-1.994, 3.856, 5.715], [-5.989, 5.908, 6.987], [-1.961, 5.925, 7.144], [2.066, 5.79, 7.372], [-6.043, 10.091, 7.339], [-9.959, 10.048, 7.43], [-9.851, 14.073, 7.502], [-3.879, 9.759, 8.628], [-4.04, 5.71, 8.625], [-7.981, 9.912, 9.034], [-7.874, 14.396, 9.122], [-0.495, 6.068, 9.244], [0.421, 2.905, 9.321], [-2.138, 3.522, 9.624], [-7.225, 7.779, 9.654], [-4.631, 7.744, 9.73], [0.031, 0.611, 9.829], [-1.229, 8.246, 10.061], [1.72, 4.564, 11.01], [-9.836, 12.397, 11.472], [-8.878, 9.889, 11.666], [-3.804, 6.754, 11.748], [-3.9, 11.138, 11.804], [-0.973, 6.02, 11.87], [-8.063, 14.583, 12.01], [0.265, 2.392, 12.091], [-2.324, 3.096, 12.08], [-6.726, 11.667, 12.259], [-5.752, 8.708, 12.368], [-2.157, 9.204, 12.491], [-0.066, 0.583, 13.87], [1.428, 5.233, 13.958], [-9.484, 12.171, 14.099], [-4.015, 8.884, 14.195], [-6.608, 13.416, 14.163], [-7.443, 10.113, 14.213], [-1.305, 4.151, 14.051], [-0.654, 7.606, 14.162], [-3.426, 6.277, 14.2], [-4.503, 11.456, 14.269], [0.25, 2.462, 15.725], [-5.826, 8.528, 15.904], [-8.288, 14.923, 15.819], [-2.192, 9.126, 15.918], [-7.021, 11.771, 16.47], [-0.971, 5.804, 16.327], [-9.058, 9.802, 16.524], [-2.933, 3.759, 16.31], [-9.809, 12.595, 16.827], [-3.81, 6.566, 16.862], [1.789, 4.92, 16.755], [-4.212, 11.006, 16.945], [-0.794, 3.577, 18.166], [-6.812, 9.619, 18.296], [-7.263, 13.931, 18.343], [-1.095, 7.96, 18.205], [1.962, 2.761, 18.642], [-3.95, 8.772, 18.686], [-0.013, 0.742, 18.624], [-5.973, 6.796, 18.727], [-8.76, 11.534, 19.372], [-2.641, 5.484, 19.173], [0.735, 6.029, 19.215], [-5.313, 12.006, 19.374]]}}], "notes_on_the_results": {"notes": ["in cell 1 the two interfaces together are rich in the semiconductor's anions, as the search could choose among a face's endings and add atoms; a real contact with fewer to draw on could have another barrier", "in its cell the two crystals have mixed, so the interface isn't abrupt: the barrier there is that of the mixed layer found, and not of the contact's own crystal and face, and the interface energy includes the heat of that reaction, as far as this thin cell and short search let it go", "the search could add or remove atoms at the chemical potentials given, as if from a reservoir, and the interface energy includes what that gained; had the two crystals been their only source, with pure elements left over or the alloy's proportions shifted, the same cells would give 0.48 J/m², or less if those elements reacted in turn", "along (001) this ordered alloy is a stack of pure planes, and the search tried only three of each face's four endings, so which parent compound's layer meets the contact, and a surplus of up to a plane, may come from that limit or from only a slight preference"]}, "run_times": ["structure search with the learned potential PET-MAD (159 atoms): 840 s on 16 vCPUs (AMD EPYC).", "r²SCAN relaxation in our DFT code (159 atoms): 229 s on 16 vCPUs (AMD EPYC).", "r²SCAN single point in our DFT code (159 atoms): 777 s on 16 vCPUs (AMD EPYC)."]}